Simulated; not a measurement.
{"formula": "LuAl3C3", "space_group": "P6_3/mmc", "property": "electronic permittivity and Born charges", "method": {"name": "HSE06 perturbation theory, with the ions held, on the structure from r²SCAN", "program": "dft", "known_error": "In our tests of HSE06 on 19 crystals without moments, the electronic permittivity was typically 2% from the measured one, and at worst 35% too low."}, "notes": ["The indices and the reflectance, at normal incidence, hold well below the gap and above the vibrations, and the polarisability is by Clausius and Mossotti's relation. A single permittivity is a mean over directions, and the single index and the reflectance follow from the mean electronic permittivity. The principal indices are listed lowest first, and the birefringence is their spread.", "Tensors have x along a and y in the plane of a and b, and a Born tensor is that of the atom at its site's listed position, with a row for each direction of the field. An element's sites are numbered in the structure's order.", "The structure's stability wasn't tested in HSE06."], "caution": "Some of these results are doubtful; see the notes after them.", "values": {"electronic_permittivity": 9.02, "refractive_index": 3.0, "principal_refractive_indices": [2.953, 2.953, 3.103], "birefringence": 0.15, "reflectance_below_the_gap": 0.251, "electronic_polarisability_Å3_per_formula_unit": 14.7, "electronic_permittivity_tensor": [[8.72, 0, 0], [0, 8.72, 0], [0, 0, 9.63]], "born_charges_e": [{"site": "Lu", "mean": 3.66, "tensor": [[3.81, 0, 0], [0, 3.81, 0], [0, 0, 3.37]]}, {"site": "Al1", "mean": 2.89, "tensor": [[2.38, 0, 0], [0, 2.38, 0], [0, 0, 3.91]]}, {"site": "Al2", "mean": 2.39, "tensor": [[2.22, 0, 0], [0, 2.22, 0], [0, 0, 2.72]]}, {"site": "C1", "mean": -3.32, "tensor": [[-2.7, 0, 0], [0, -2.7, 0], [0, 0, -4.55]]}, {"site": "C2", "mean": -4.0, "tensor": [[-3.96, 0, 0], [0, -3.96, 0], [0, 0, -4.09]]}]}, "structure": {"cell": {"a": 3.388, "c": 17.041}, "sites": [["Lu", "2a", 0, 0, 0], ["Al", "2c", "1/3", "2/3", 0.25], ["Al", "4f", "1/3", "2/3", 0.6323], ["C", "2d", "1/3", "2/3", 0.75], ["C", "4f", "1/3", "2/3", 0.0906]], "relaxed_in": "r²SCAN", "starting_structure": "a calculated one from the Materials Project"}, "ground_state": {"method": "r²SCAN", "program": "dft", "energy_above_hull_meV_per_atom": 0, "magnetic_order": "none"}, "notes_on_the_results": {"notes": ["Where the gap without exact exchange is narrow or closed, as it is here, HSE06's electronic permittivity can be far off.", "The remaining notes are on the crystal's structure and ground state.", "In r²SCAN, a gap as narrow as this crystal's is often half the real one, or less."]}, "run_times": {"this_property": ["HSE06 single point (14 atoms, 98 k-points): 14 s on 16 vCPUs (AMD EPYC).", "HSE06 DFPT permittivity and Born charges with their ground state (14 atoms, 98 k-points, 1,024-point k-mesh for the field's response in a reduced basis, 1,296-point k-mesh for the sum of the electric susceptibility, 16-point k-mesh for the exact exchange in that response): 11 min on 32 vCPUs (AMD EPYC).", "Together these used 5.9 vCPU-hours."]}}